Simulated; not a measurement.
{"formula": "Be2Ge2As3P", "space_group": "C2", "property": "relaxed structure and formation energy", "method": {"name": "r²SCAN", "program": "dft", "known_error": "On compounds other than oxides and halides in our tests, it missed measured formation enthalpies by 0.06 eV per atom and volumes by 1.6% on average. Its competing phases and elements may have used one too. Put on one zero, their energies agreed within 0.13 meV per atom in nine of ten, but about one magnetic run in fifty ended in another state."}, "notes": ["A learned potential took the relaxation's first steps, and DFT finished it. No distortion of lower symmetry was looked for, except any that an order of spins or orbitals brings, so the crystal may be unstable against one.", "The hull is built from a list of measured and predicted phases of these elements, in the same method. Most of those were relaxed by a learned potential and then loosely by DFT, which in a few left the potential's cell as it was.", "A label such as As1 counts that element's sites, in the structure's order.", "The formation energy is relative to hcp Be, diamond Ge, black As (not its usual form) and black P (measured enthalpies usually start from red P or else from white P, which lies higher).", "Our list of phases has no other structure of this formula, so none was compared."], "structure": {"cell": {"a": 11.984, "b": 5.35, "c": 5.342, "beta": 116.46}, "sites": [["Be", "4c", 0.1216, 0, 0.8631], ["Ge", "4c", 0.1235, 0.4864, 0.379], ["As", "2a", 0, 0.7696, 0], ["As", "4c", 0.2501, 0.2428, 0.2199], ["P", "2b", 0, 0.2189, 0.5]], "relaxed_in": "r²SCAN", "before_relaxation": {"source": "a calculated one from the Open Quantum Materials Database", "space_group": "C2", "cell": {"a": 12.083, "b": 5.381, "c": 5.374, "beta": 116.37}, "sites": [["Be", "4c", 0.1214, 0, 0.8611], ["Ge", "4c", 0.1234, 0.4855, 0.3788], ["As", "2a", 0, 0.7743, 0], ["As", "4c", 0.25, 0.2418, 0.2151], ["P", "2b", 0, 0.2151, 0.5]]}}, "values": {"formation_energy_eV_per_atom": -0.265, "energy_above_hull_meV_per_atom": 3, "cohesive_energy_eV_per_atom": 3.68, "band_gap_eV": 0.93, "gap_is_direct": false, "least_direct_gap_eV": 1.36, "density_g_per_cm3": 4.54, "volume_Å3_per_atom": 19.16, "magnetic_order": "none", "dimensions_of_bonding": 3, "is_polar": true, "nearest_neighbours_Å": {"Be–P": 2.18, "Be–As": 2.25, "Ge–P": 2.35}, "neighbours": {"Be": "1 P at 2.18 Å and 3 As (2 at 2.25 and 1 at 2.26 Å) [BePAs₃ tetrahedron, angles 104 to 113°]", "Ge": "1 P at 2.35 Å and 3 As (2 at 2.42 and 1 at 2.43 Å) [GePAs₃ tetrahedron]", "As1": "2 Be at 2.26 Å and 2 Ge at 2.43 Å", "As2": "2 Be at 2.25 Å and 2 Ge at 2.42 Å", "P": "2 Be at 2.18 Å and 2 Ge at 2.35 Å"}, "shortest_distances_of_other_pairs_Å": {"Be–Be": 3.67, "Be–Ge": 3.68, "Ge–Ge": 3.72}, "lowest_mixture_of_other_formulas": [{"formula": "BeGeAs2", "space_group": "I-42d", "share_of_atoms": 0.75, "formation_energy_eV_per_atom": -0.244, "structure_is_from": "the Materials Project"}, {"formula": "BeGeP2", "space_group": "I-42d", "share_of_atoms": 0.25, "formation_energy_eV_per_atom": -0.341, "structure_is_from": "the Materials Project"}], "energy_above_that_mixture_meV_per_atom": 3}, "notes_on_the_results": {"notes": ["Through its 3 As and 1 P, Be shares corners with 4 Be (Be–P/As–Be 114 to 117°) and 8 Ge. Through its 3 As and 1 P, Ge shares corners with 8 Be and 4 Ge (Ge–P/As–Ge 103 to 105°).", "No moments survive from a start with parallel spins.", "The band gap is indirect, from Γ to a point near k = (0.89, 0, 0). The least direct gap lies at a point near k = (0.08, 0, 0.02). Here k is in the reciprocal axes of the conventional cell.", "At its size, the gap in r²SCAN is typically 20 to 40% too narrow, by our tests, and can be under half the real one."]}, "run_times": {"relaxation_and_ground_state": ["The learned potential PET-MAD, first guess at the structure, which DFT may not use (8 atoms): 13 s on 4 vCPUs (AMD EPYC).", "r²SCAN single point, 2 runs (8 atoms): 13 s (245 k-points) and 21 s (60 k-points, spin-polarised) on 4 vCPUs (Intel Xeon).", "r²SCAN relaxation (8 atoms, 60 k-points, 5 steps): 10 s on 4 vCPUs (Intel Xeon 6975P-C).", "r²SCAN single point with band energies (8 atoms, 128 k-points, bands at 219 k-points): 12 s on 16 vCPUs (AMD EPYC).", "r²SCAN single point with band energies, 3 runs (8 atoms, 128 k-points): from 8 s (bands at 11 k-points) to 11 s (bands at 20 k-points) on 4 vCPUs (AMD EPYC), summing to 29 s.", "Together these used 8.9 vCPU-minutes."]}}